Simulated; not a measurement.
{"formula": "Ti5CoSn3", "space_group": "P6_3/mcm", "property": "plasma frequency and Fermi velocity", "method": {"name": "r²SCAN", "program": "The DFT code and BoltzTraP2 26.3.1", "known_error": "In our tests on 28 metals, its plasma frequencies missed the measured ones by 13% in the median and were mostly too high, most of all in the magnets Fe and FeSn, at 1.7 and 2.6 times the measured."}, "notes": ["BoltzTraP2 interpolated the bands from 2400 irreducible k-points. The sums over the Fermi surface are at 300 K, without spin–orbit coupling. The plasma frequency is Drude's, unscreened. All electrons are taken to have one mean free path λ, which isn't calculated. Correlations that make electrons heavier are left out.", "These are the figures of the magnetic order that is given, and can change much with that order.", "The remaining notes are on the crystal's structure and ground state.", "r²SCAN puts the magnetic metals Cr, Fe and Co too low in energy beside many of their compounds, so one that has been made can seem unstable, most of all where that element is among its competing phases.", "r²SCAN can give a metal moments that are too large, or that the real one lacks, and can choose the wrong order."], "structure": {"cell": {"a": 8.186, "c": 5.485}, "sites": [["Ti", "4d", "1/3", "2/3", 0], ["Ti", "6g", 0.2552, 0, 0.25], ["Co", "2b", 0, 0, 0], ["Sn", "6g", 0.6095, 0, 0.25]], "relaxed_in": "r²SCAN", "starting_structure": "a calculated one from the Materials Project"}, "values": {"plasma_frequency_eV": 2.56, "rms_fermi_velocity_1e5_m_per_s": 2.37, "resistivity_times_mean_free_path_1e-16_ohm_m2": 19.0, "lowest_plasma_frequency_eV": 1.87, "highest_plasma_frequency_eV": 3.57, "resistivity_times_mean_free_path_along_best_axis_1e-16_ohm_m2": 10.4, "resistivity_times_mean_free_path_along_worst_axis_1e-16_ohm_m2": 32.5, "spin_polarisation_of_current_percent": 1}, "ground_state": {"method": "r²SCAN", "program": "dft", "energy_above_hull_meV_per_atom": 10, "magnetic_order": "ferrimagnetic"}, "notes_on_the_results": {"notes": ["The plasma frequency is 1.87 eV in the ab plane and 3.57 along c, with a root mean square of 2.56.", "The resistivity times λ is 32.5 × 10⁻¹⁶ Ω m² in the ab plane and 10.4 along c, with a harmonic mean of 19.0.", "The mean plasma frequency is 1.82 eV for the majority spin and 1.80 eV for the minority spin, which add in squares. In these sums the two spins have 0.39 and 0.40 states per eV and atom, with root-mean-square velocities of 2.38 and 2.36 × 10⁵ m/s. With one relaxation time, the current's spin polarisation is 1%, in favour of the majority spin."]}, "run_times": {"this_property": ["r²SCAN single point with band energies, 16 runs (18 atoms, 360 k-points, spin-polarised): from 38 s (bands at 35 k-points) to 96 s (bands at 480 k-points) on 16 vCPUs (AMD EPYC), summing to 21 min.", "BoltzTraP2, band interpolation and Boltzmann transport, 6 runs (18 atoms): from 4 s (23 bands, 35 irreducible k-points) to 76 s (24 bands, 2,400 irreducible k-points) on 4 vCPUs (AMD EPYC), summing to 1.9 min.", "Together these used 5.8 vCPU-hours."]}}